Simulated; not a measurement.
{"formula": "CeWO5", "space_group": "C2/c", "property": "Bader charges", "method": {"name": "r²SCAN, with Bader's analysis of the density", "program": "our DFT code", "known_error": "In our tests on over 100 crystals, our DFT code's and VASP's mean charges of an element differed by 0.01 e in the median, and by about 0.3 e at most, in perchlorates, where our DFT code's match a calculation with all the electrons."}, "notes": ["Sites are numbered by element in the order of the structure's list, and are given only where an element's atoms differ by 0.05 e or more.", "A Bader charge is not an oxidation state: in a salt it's usually smaller, and in an alloy it also counts how the atoms share the space.", "Our own script averages the atoms' charges, and gives any maximum of the density on a bond between two like atoms of a non-metal or metalloid to those atoms.", "The values leave out spin–orbit coupling.", "The remaining notes are on the crystal's structure and ground state.", "The gap in r²SCAN is typically 20 to 30% too narrow, by our tests."], "values": {"mean_charges_e": {"Ce": 2.47, "W": 3.19, "O": -1.13}, "charges_of_unlike_sites_e": {"O1": -1.18, "O2": -1.16, "O3": -1.08}, "mean_basin_volumes_Å3": {"Ce": 15.7, "W": 8.6, "O": 14.9}}, "structure": {"cell": {"a": 8.891, "b": 6.465, "c": 7.587, "beta": 115.34}, "sites": [["Ce", "4e", 0, 0.4542, 0.25], ["W", "4a", 0, 0, 0], ["O", "4e", 0, 0.0645, 0.25], ["O", "8f", 0.0097, 0.2911, 0.969], ["O", "8f", 0.2336, 0.0161, 0.6196]], "relaxed_in": "r²SCAN", "starting_structure": "a calculated one from the Alexandria database"}, "ground_state": {"method": "r²SCAN", "program": "our DFT code", "energy_above_hull_meV_per_atom": 66, "magnetic_order": "none"}, "run_times": {"this_property": ["Our DFT code, r²SCAN single point with Bader charges (14 atoms, 245 k-points): 18 s on 16 vCPUs (Intel Xeon)."]}}